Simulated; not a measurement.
{"formula": "MgFeSn4", "space_group": "I4/mcm", "property": "magnetic ground state among collinear orders", "method": {"name": "r²SCAN", "program": "dft", "known_error": "On metals of V to Ni other than oxides and halides in our tests, it told rightly whether a magnet has a net moment or is an antiferromagnet in 82 of 96, made strong magnets' net moments 14% too large on average, and gave moments to 13 of 22 that have no magnetic order. Its competing phases and elements may have used any of our builds. Put on one zero, their energies agreed within 0.13 meV per atom in nine of ten, but about one magnetic run in fifty ended in another state."}, "notes": ["The moments are spins alone, and a site's is that within a sphere whose radius is about 0.4 of its atom's shortest bond.", "The values with spin–orbit coupling rest on a further run, with no atom moved and the spins started along c. All the others leave it out.", "r²SCAN puts the magnetic metals Cr, Fe and Co too low in energy beside many of their compounds, so one that has been made can seem unstable, most of all where that element is among its competing phases. r²SCAN puts grey tin, the reference for Sn, about 0.1 eV per atom too far below white tin, the metal (against the real difference in Mehl et al., arXiv:2010.07168). So a metal's formation energy can be about 0.1 eV too high for each Sn atom, as our fit to measured intermetallics also finds, with a wide scatter. That changes its energy above the hull only where elemental Sn is a competing phase.", "Plain r²SCAN's moments in the antiferromagnetic metals that we tested were about right where the measured ones are large, but 1 to 2 μB too high where those are about 2 μB or less. Plain r²SCAN also gives moments, small or large, to many metals that have no magnetic order."], "caution": "Some of these results are doubtful; see the notes after them.", "structure": {"cell": {"a": 6.782, "c": 11.55}, "sites": [["Mg", "4c", 0, 0, 0], ["Fe", "4a", 0, 0, 0.25], ["Sn", "16l", 0.1578, 0.6578, 0.1408]], "relaxed_in": "r²SCAN", "starting_structure": "a calculated one, made by putting other elements into a structure from the Materials Project or the Crystallography Open Database and relaxing it with the learned potential PET-OMat"}, "values": {"magnetic_order": "antiferromagnetic", "kind_of_order_is_decided_in_this_method": true, "net_moment_μB_per_formula_unit": 0.0, "site_moments_μB": {"Fe": [2.48, -2.48]}, "with_spin_orbit": {"sizes_of_spin_moments_μB": {"Fe": 2.45}}, "without_it_on_the_same_k_points": {"sizes_of_spin_moments_μB": {"Fe": 2.45}}, "list_of_orders": [{"order": "the ground state's order (spins opposed in all of the Fe–Fe pairs at 4.81 Å and all at 5.76 Å)", "energy_meV_per_magnetic_atom": -174}, {"order": "spins opposed in all of the Fe–Fe pairs at 4.81 Å and none at 5.76 Å", "energy_meV_per_magnetic_atom": -132}, {"order": "spins opposed in half of the Fe–Fe pairs at 4.81 Å and all at 5.76 Å", "energy_meV_per_magnetic_atom": -98}, {"order": "spins opposed in half of the Fe–Fe pairs at 4.81 Å and none at 5.76 Å", "energy_meV_per_magnetic_atom": -88}, {"order": "parallel spins", "energy_meV_per_magnetic_atom": 0}]}, "ground_state": {"method": "r²SCAN", "program": "dft", "energy_above_hull_meV_per_atom": 141}, "notes_on_the_results": {"notes": ["By their coarse meshes of k-points, the list's energies can be several meV off.", "Spins are opposed in all of the Fe–Fe pairs at 4.80 Å and in all at 5.77 Å. The spins form alternating (101) layers, 2.9 Å apart.", "This is the lowest state found from 13 collinear starts. The list's distances and energies, per Fe, are from rougher runs with fewer k-points, on the structure relaxed from parallel spins. With the two compared states relaxed and with the full k-points, this state lies 183 meV per Fe below parallel spins. The list leaves out further states, from −85 up."]}}